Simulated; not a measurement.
{"formula": "BeP2O6", "space_group": "C222_1", "property": "second-order optical susceptibility", "method": {"name": "r²SCAN perturbation theory to third order, for the electrons at low frequency with the ions held", "program": "The DFT code, with our own scripts for the figures over directions", "known_error": "In our tests on 17 crystals with gaps over 1.5 eV in r²SCAN, a main entry was typically 15% from the one measured with infrared light and at worst 3 times it, in NaNO₂, and small entries were far rougher."}, "notes": ["The response has local fields but no excitons, and keeps r²SCAN's own gap, which is about 6.8 eV on its k-mesh, though a mesh can miss the band edges.", "d is half of χ⁽²⁾, in Voigt's notation with x, y and z along a, b and c. Symmetry, and Kleinman's at low frequency, gives the entries that aren't listed, and all change sign in the inverted crystal.", "A powder's d is Kurtz and Perry's root mean square over orientations, which ignores phase matching. The largest d is a size, without its sign.", "Miller's ratio is the powder's d over the cube of the mean linear susceptibility.", "The remaining notes are on the crystal's structure and ground state.", "A real form can lie above another if it is made at high pressure or temperature. DFT can also misrank two forms, as r²SCAN puts rutile above anatase, and hcp Co above bcc.", "The gap in r²SCAN is typically 20 to 30% too narrow, by our tests."], "caution": "Some of these results are doubtful; see the notes after them.", "structure": {"cell": {"a": 10.16, "b": 9.907, "c": 9.063}, "sites": [["Be", "8c", 0.0948, 0.2391, 0.0432], ["P", "4a", 0.9123, 0, 0], ["P", "4b", 0, 0.4446, 0.25], ["P", "8c", 0.2332, 0.3778, 0.7899], ["O", "8c", 0.015, 0.1295, 0.5085], ["O", "8c", 0.0242, 0.3713, 0.1098], ["O", "8c", 0.1173, 0.4559, 0.7112], ["O", "8c", 0.1834, 0.2829, 0.9034], ["O", "8c", 0.1867, 0.0002, 0.3632], ["O", "8c", 0.1856, 0.1795, 0.1706]], "relaxed_in": "r²SCAN", "starting_structure": "a measured one from the Crystallography Open Database"}, "values": {"powder_d_pm_per_V": 0.22, "largest_d_with_pump_and_harmonic_polarised_alike_pm_per_V": 0.31, "light_polarised_for_that_d": "at θ = 55° from z and φ = 45° from x", "d_pm_per_V": {"d14": 0.27}, "refractive_indices_for_light_polarised": {"along a": 1.527, "along b": 1.514, "along c": 1.509}, "miller_ratio_pm_per_V": 0.102}, "ground_state": {"method": "r²SCAN", "program": "dft", "energy_above_hull_meV_per_atom": 11, "magnetic_order": "none"}, "notes_on_the_results": {"notes": ["A polar vibration, at 27i cm⁻¹, is too near zero to tell whether the crystal would distort.", "The remaining notes are on the crystal's structure and ground state.", "The crystal lies 11 meV per atom above another structure of this formula, a measured one (COD 1007017) in space group P2_1/c."]}, "run_times": {"this_property": ["r²SCAN DFPT Raman tensors and χ⁽²⁾ with their ground state (36 atoms, 18 k-points, further k-points of its own for the field's response): 89 s on 16 vCPUs (Intel Xeon)."]}}